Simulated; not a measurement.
{"formula": "Li4PtHfO6", "space_group": "C2", "property": "relaxed structure and formation energy", "method": {"name": "r²SCAN", "program": "dft", "known_error": "On oxides and halides in our tests, it missed measured formation enthalpies by 0.07 eV per atom and volumes by 1% on average. Its competing phases and elements may have used any of our builds. Put on one zero, their energies agreed within 0.13 meV per atom in nine of ten, but about one magnetic run in fifty ended in another state."}, "notes": ["A learned potential took the relaxation's first steps, and DFT finished it. No distortion of lower symmetry was looked for, except any that an order of spins or orbitals brings, so the crystal may be unstable against one.", "The values with spin–orbit coupling rest on a further run, with no atom moved. All the others leave it out.", "The hull is built from a list of measured and predicted phases of these elements, in the same method. Most of those were relaxed by a learned potential and then loosely by DFT, which in a few left the potential's cell as it was.", "In our tests the cohesive energies of 22 transition metals missed by 0.4 eV per atom on average, and a compound carries its elements' errors in proportion.", "A label such as Li1 counts that element's sites, in the structure's order.", "The formation energy is relative to bcc Li, fcc Pt, hcp Hf and O₂ molecules.", "Our list of phases has no other structure of this formula, so none was compared.", "In our tests on compounds of Rh, Ir, Pd, Pt or Au with oxygen or a halogen, the gap in r²SCAN was typically 30 to 50% narrower than HSE06's, which may itself be too wide."], "values": {"formation_energy_eV_per_atom": -2.23, "energy_above_hull_meV_per_atom": 21, "cohesive_energy_eV_per_atom": 5.18, "band_gap_eV": 2.74, "gap_is_direct": false, "least_direct_gap_eV": 2.85, "density_g_per_cm3": 7.2, "volume_Å3_per_atom": 9.56, "magnetic_order": "none", "formation_energy_with_spin_orbit_eV_per_atom": -2.236, "band_gap_with_spin_orbit_eV": 2.73, "least_direct_gap_with_spin_orbit_eV": 2.79, "dimensions_of_bonding": 3, "is_polar": true, "nearest_neighbours_Å": {"Li–O": 2.04, "Pt–O": 2.04, "Hf–O": 2.09}, "neighbours": {"Li1, Li2 and Li4": "6 O at 2.07 to 2.24 Å [LiO₆ octahedron, angles 85 to 101°]", "Li3": "6 O (2 at 2.04, 2 at 2.08 and 2 at 2.38 Å) [LiO₆ octahedron, uneven bonds, angles 83 to 98°]", "Pt": "6 O (4 at 2.04 and 2 at 2.06 Å) [PtO₆ octahedron]", "Hf": "6 O at 2.09 Å [HfO₆ octahedron, angles 86 to 92°]", "O1 and O2": "1 Pt at 2.04 to 2.06 Å, 4 Li at 2.04 to 2.20 Å and 1 Hf at 2.09 Å", "O3": "1 Pt at 2.04 Å, 1 Hf at 2.09 Å and 4 Li (2 at 2.13, 1 at 2.24 and 1 at 2.38 Å)"}, "shortest_distances_of_other_pairs_Å": {"Li–Li": 2.81, "Li–Pt": 2.9, "Li–Hf": 2.99, "Pt–Hf": 3.0}, "lowest_mixture_of_other_formulas": [{"formula": "Li2HfO3", "space_group": "C2/c", "share_of_atoms": 0.5, "formation_energy_eV_per_atom": -3.007, "structure_is_from": "the Materials Project"}, {"formula": "Li2PtO3", "space_group": "C2", "share_of_atoms": 0.5, "formation_energy_eV_per_atom": -1.495, "structure_is_from": "the Materials Project"}], "energy_above_that_mixture_meV_per_atom": 21}, "structure": {"cell": {"a": 5.175, "b": 9.014, "c": 5.188, "beta": 108.6}, "sites": [["Li", "2a", 0, 0, 0], ["Li", "2a", 0, 0.3141, 0], ["Li", "2a", 0, 0.6883, 0], ["Li", "2b", 0, 0.1642, 0.5], ["Pt", "2b", 0, 0.8313, 0.5], ["Hf", "2b", 0, 0.4989, 0.5], ["O", "4c", 0.2332, 0.6678, 0.7407], ["O", "4c", 0.2473, 0.8358, 0.2624], ["O", "4c", 0.2414, 0.9902, 0.7367]], "relaxed_in": "r²SCAN", "before_relaxation": {"source": "a calculated one from the Open Quantum Materials Database", "space_group": "C2", "cell": {"a": 5.167, "b": 8.953, "c": 5.206, "beta": 109.09}, "sites": [["Li", "2a", 0, 0, 0], ["Li", "2a", 0, 0.3157, 0], ["Li", "2a", 0, 0.6795, 0], ["Li", "2b", 0, 0.1634, 0.5], ["Pt", "2b", 0, 0.8306, 0.5], ["Hf", "2b", 0, 0.4974, 0.5], ["O", "4c", 0.2387, 0.6659, 0.7427], ["O", "4c", 0.2466, 0.8338, 0.26], ["O", "4c", 0.2468, 0.9914, 0.7416]]}}, "notes_on_the_results": {"notes": ["Through their 6 O, Li1 to Li3 each share edges with 8 Li, 2 Pt and 2 Hf, and corners with 2 Li (Li–O–Li 174 to 178°), 2 Pt and 2 Hf. Through its 6 O, Li4 shares edges with 6 Li, 3 Pt and 3 Hf, and corners with 6 Li (Li–O–Li 174 to 178°). Through its 6 O, Pt shares edges with 9 Li and 3 Hf, and corners with 6 Li. Through its 6 O, Hf shares edges with 9 Li and 3 Pt, and corners with 6 Li.", "No moments survive from a start with parallel spins.", "The band gap is indirect, from the zone-boundary point k = (0, 1, 0) to a point near k = (0.18, 1, 0.36). The least direct gap lies at the zone-boundary point k = (0, 1, 0.5). Here k is in the reciprocal axes of the conventional cell."]}, "run_times": {"relaxation_and_ground_state": ["The learned potential PET-MAD, first guess at the structure, which DFT may not use (12 atoms): 13 s on 4 vCPUs (Intel Xeon).", "r²SCAN single point, 3 runs (12 atoms): from 15 s (60 k-points) to 25 s (7×7×7 k-mesh) on 4 vCPUs (Intel Xeon), summing to 62 s.", "r²SCAN relaxation (12 atoms, 100 k-points, 6 steps): 26 s on 4 vCPUs (Intel Xeon).", "r²SCAN single point with band energies (12 atoms, 100 k-points, bands at 152 k-points): 12 s on 16 vCPUs (Intel Xeon).", "r²SCAN single point with band energies (12 atoms, 100 k-points, bands at 11 k-points): 18 s on 4 vCPUs (Intel Xeon).", "r²SCAN+SOC single point with band energies (12 atoms, 60 k-points, bands at 11 k-points): 8 s on 16 vCPUs (Intel Xeon).", "Together these used 13 vCPU-minutes."]}}